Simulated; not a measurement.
{"formula": "K2NbO2F3", "space_group": "Pnma", "property": "band gap under pressure", "method": {"name": "r²SCAN, from cells of slightly less and more volume with the shape and atoms relaxed, at 0 K", "program": "dft", "known_error": "In our tests of r²SCAN on nine mostly stiff crystals without moments, the gap's dE/d ln V was on average 1.0 eV from the measured one and its dE/dP 7 meV per GPa, though a soft crystal's error per GPa can be many times that."}, "notes": ["The remaining notes are on the crystal's structure and ground state.", "In a wide-gap oxide of Ti, V, Nb, Ta, Mo or W, the gap in r²SCAN is typically 0 to 15% below the measured edge of absorption, by our tests."], "caution": "Some of these results are doubtful; see the notes after them.", "structure": {"cell": {"a": 7.607, "b": 5.682, "c": 11.902}, "sites": [["K", "4c", 0.016, 0.25, 0.24], ["K", "4c", 0.1444, 0.25, 0.5824], ["Nb", "4c", 0.1398, 0.25, 0.9347], ["O", "4a", 0, 0, 0], ["O", "4c", 0.0473, 0.25, 0.7986], ["F", "4c", 0.2812, 0.25, 0.0947], ["F", "8d", 0.1712, 0.5127, 0.3988]], "relaxed_in": "r²SCAN", "starting_structure": "a measured one from the Crystallography Open Database"}, "values": {"gap_slope_with_pressure_meV_per_GPa": 13.0, "gap_slope_with_log_volume_eV": -0.47, "least_direct_gap_slope_with_log_volume_eV": -0.39, "hydrostatic_bulk_modulus_GPa": 35.9}, "ground_state": {"method": "r²SCAN", "program": "dft", "energy_above_hull_meV_per_atom": 0, "band_gap_eV": 3.67, "magnetic_order": "none"}, "notes_on_the_results": {"notes": ["With 2% less and more volume (steps of 0.02 in ln V), and the shape and atoms relaxed, the pressure changes by +0.75 and −0.68 GPa, which is a bulk modulus of 35.9 GPa. Each 1% of volume changes a by 0.50%, b by 0.17% and c by 0.33%.", "The r²SCAN gap changes by +9 meV when squeezed and by −10 meV when stretched, so dE/d ln V is −0.47 eV and dE/dP is 13.0 meV per GPa.", "The least direct gap changes by +7 meV when squeezed and by −8 meV when stretched, so its dE/d ln V is −0.39 eV and its dE/dP is 10.9 meV per GPa.", "A slope of under 1 eV in the volume is within the method's error, so even its sign is unsure.", "The remaining notes are on the crystal's structure and ground state.", "The crystal's relaxation began in space group Pna2_1 with 32 atoms in the primitive cell, and ended within 0.03 Å of the higher symmetry of space group Pnma."]}, "run_times": {"this_property": ["r²SCAN relaxation in a fixed cell, 6 runs (32 atoms, 80 k-points): from 19 s (1 step) to 48 s (6 steps) on 16 vCPUs (AMD EPYC), summing to 3.3 min.", "r²SCAN single point with band energies, 3 runs (32 atoms, 16 k-points, bands at 33 k-points): 13 to 19 s each on 16 vCPUs (AMD EPYC), summing to 49 s.", "Together these used 66 vCPU-minutes."]}}